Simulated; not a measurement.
{"material": "amorphous As₂₉Se₃₈Te₃₃", "nominal_atomic_percent": {"As": 29.0, "Se": 38.0, "Te": 33.0}, "how_its_cells_were_made": "A learned potential (a NEP) cooled 6 melts of about 100 atoms (starting temperature 1200 K) at 0.7 K/ps, under 0.3 GPa, and another, PET-MAD, annealed them. VASP, in r²SCAN+rVV10 without spin, then relaxed each glass's atoms and volume at 0 K. The melts were cooled under a load, which was chosen to bring six trial glasses near their measured densities. So fast a quench leaves more disorder than a real glass has, and the composition may really crystallise or unmix.", "cell": "Number 1 of 6. One cell's values scatter about the glass's.", "atoms_in_the_cell": {"As": 28, "Se": 37, "Te": 32}, "structure": {"method": "A learned potential's quench, last relaxed in r²SCAN+rVV10 by our DFT code.", "cubic_cell_side_angstrom": 14.483, "positions_angstrom": {"As": [[7.6, 3.19, 1.18], [1.96, 10.16, 5.74], [13.15, 12.67, 11.69], [9.66, 12.05, 6.03], [5.78, 7.73, 0.05], [4.87, 5.63, 11.69], [11.0, 0.19, 8.49], [4.74, 0.26, 9.16], [13.17, 11.67, 5.76], [5.28, 10.78, 6.74], [7.38, 8.36, 8.09], [13.08, 2.66, 6.64], [1.46, 13.24, 4.68], [13.43, 8.8, 12.02], [2.66, 12.21, 10.9], [8.61, 8.11, 1.88], [8.82, 4.72, 4.32], [9.67, 10.41, 1.91], [10.81, 14.03, 5.02], [3.59, 6.2, 4.15], [8.51, 3.55, 12.18], [5.38, 1.41, 13.33], [10.41, 8.01, 9.99], [0.87, 0.56, 9.12], [2.98, 5.91, 13.37], [3.82, 13.93, 13.82], [10.42, 10.27, 12.85], [10.58, 0.73, 12.33]], "Se": [[10.73, 12.33, 11.62], [10.75, 12.27, 8.19], [8.68, 11.08, 14.31], [14.25, 11.85, 3.63], [5.21, 2.47, 0.98], [7.53, 0.34, 13.66], [3.09, 13.2, 2.91], [13.89, 0.43, 7.17], [12.78, 0.58, 11.38], [1.38, 10.93, 12.39], [9.82, 1.09, 6.58], [6.64, 8.97, 5.85], [3.91, 8.96, 13.63], [4.45, 7.46, 10.17], [3.32, 9.63, 7.63], [6.5, 14.36, 7.49], [8.81, 9.22, 11.43], [12.38, 9.36, 9.86], [13.77, 12.6, 14.05], [0.77, 3.74, 6.72], [6.23, 8.51, 2.32], [10.83, 3.16, 12.68], [5.02, 9.36, 11.5], [5.25, 12.16, 13.22], [6.93, 4.83, 2.79], [4.45, 5.88, 0.81], [7.92, 4.92, 14.06], [9.72, 8.75, 7.74], [1.16, 12.69, 8.96], [8.41, 5.62, 10.86], [11.23, 10.49, 5.01], [14.35, 9.75, 6.82], [0.44, 8.22, 0.19], [12.26, 3.36, 8.8], [2.35, 4.29, 3.3], [2.48, 14.46, 11.84], [0.84, 1.06, 4.2]], "Te": [[12.75, 8.87, 1.3], [5.84, 3.74, 6.33], [14.36, 4.41, 12.55], [1.28, 8.15, 10.98], [14.42, 6.16, 6.59], [5.83, 2.5, 10.07], [11.12, 5.41, 7.8], [8.98, 0.87, 10.11], [5.08, 13.91, 5.41], [7.82, 11.85, 3.15], [2.94, 1.52, 7.74], [5.36, 2.0, 4.28], [7.06, 13.31, 11.65], [3.46, 3.95, 10.08], [10.61, 3.38, 2.89], [0.25, 5.36, 2.22], [11.61, 6.46, 0.68], [4.45, 10.99, 3.09], [12.75, 5.04, 4.15], [6.71, 10.79, 8.94], [0.52, 5.59, 10.11], [2.4, 9.4, 1.86], [13.27, 2.09, 0.78], [8.5, 4.76, 8.47], [3.85, 5.63, 6.77], [1.29, 1.44, 1.71], [2.39, 3.29, 13.27], [11.95, 6.55, 12.35], [12.04, 14.08, 0.73], [9.42, 7.32, 4.24], [9.08, 14.31, 3.06], [1.52, 7.92, 4.17]]}}, "density": {"method": "The volume that VASP's r²SCAN+rVV10 gave after the learned potential's quench.", "known_error": "It was about 4% under the measured density in 32 chalcogenide glasses and films.", "g_per_cm3": 4.98}, "thermal_conductivity": {"method": "Calculated by the harmonic theory of Allen and Feldman, in r²SCAN+rVV10 without spin, by our plane-wave PAW DFT code. That relaxed the cell's atoms again at its volume, to 0.003 eV/Å, and found its force constants by perturbation theory, at 300 eV and Γ. They were interpolated to 4×4×4 wavevectors. The long-ranged forces of the Born charges are left out in this cell, where the filled and empty levels at that k-point, which may be a defect's, lie within 0.5 eV, and the levels there are smeared by 0.05 eV. A mode's diffusivity sums its couplings to the others by the heat flux, and we gave that sum's delta function a Gaussian's standard deviation of 0.33 meV, which is four spacings of the lower half of the modes. The modes have Bose–Einstein statistics, and the structure is frozen at every temperature. Anharmonicity, the long free paths of sound waves, any electrons' heat and a film's interfaces are left out.", "known_error": "It usually reads low, and it failed its check on changes. For about 35 chalcogenide glasses and films at room temperature, it gave a median of about 0.75 of the measured value, and 0.6 to 1.15 for eight in ten. Most bulk selenides read about 0.7, as did Ge₂Sb₂Te₅, the best-measured film, while one laboratory's films and two Te-rich glasses mostly read high. It followed the changes among bulk Ge–Ga–Se glasses, but among like tellurides it did worse than assuming none. Other temperatures are unchecked, and many such glasses soften or crystallise below 600 K.", "cautions": ["Some of these results are doubtful; see the notes after them."], "at_300_k_w_per_m_k": 0.138, "along_x_y_and_z_at_300_k_w_per_m_k": [0.152, 0.123, 0.139], "by_temperature_w_per_m_k": {"100 K": 0.13, "150 K": 0.135, "200 K": 0.137, "250 K": 0.138, "300 K": 0.138, "400 K": 0.139, "500 K": 0.139, "600 K": 0.139}, "notes_on_the_results": {"cautions": ["In this cell, some interpolated modes away from Γ are imaginary, and are left out."]}}, "run_times": ["r²SCAN+rVV10 relaxation, perturbation theory and Allen–Feldman sums in our DFT code (97 atoms): 876 s on 16 vCPUs (AMD EPYC)."]}